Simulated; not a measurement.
{"formula": "CuScO2", "space_group": "P6_3/mmc", "property": "relaxed structure and formation energy", "method": {"name": "r²SCAN", "program": "dft", "known_error": "On oxides and halides in our tests, it missed measured formation enthalpies by 0.07 eV per atom and volumes by 1% on average. Its competing phases and elements may have used one too. Put on one zero, their energies agreed within 0.13 meV per atom in nine of ten, but about one magnetic run in fifty ended in another state."}, "notes": ["A learned potential took the relaxation's first steps, and DFT finished it. No distortion of lower symmetry was looked for, except any that an order of spins or orbitals brings, so the crystal may be unstable against one.", "The hull is built from a list of measured and predicted phases of these elements, in the same method. Most of those were relaxed by a learned potential and then loosely by DFT, which in a few left the potential's cell as it was.", "In our tests the cohesive energies of 22 transition metals missed by 0.4 eV per atom on average, and a compound carries its elements' errors in proportion.", "The formation energy is relative to fcc Cu, hcp Sc (ferromagnetic in r²SCAN, unlike the real metal; the moments lower that metal by about 40 meV per Sc atom) and O₂ molecules.", "r²SCAN binds monovalent Cu in oxides too weakly against divalent Cu and the metal, by about 0.1 eV for each Cu atom in our test against measurement. So it makes Cu₂O unstable against CuO and Cu, though the real one is stable.", "r²SCAN puts Cu's and Ag's filled d levels too high, so such a compound's gap is typically 0.8 to 1.5 eV too narrow, and can close."], "values": {"formation_energy_eV_per_atom": -2.592, "energy_above_hull_meV_per_atom": 12, "cohesive_energy_eV_per_atom": 5.99, "band_gap_eV": 2.57, "gap_is_direct": true, "least_direct_gap_eV": 2.57, "density_g_per_cm3": 4.59, "volume_Å3_per_atom": 12.71, "magnetic_order": "none", "dimensions_of_bonding": 3, "is_polar": false, "nearest_neighbours_Å": {"Cu–O": 1.82, "Sc–O": 2.12}, "neighbours": {"Cu": "2 O at 1.82 Å (180° apart)", "Sc": "6 O at 2.12 Å [ScO₆ octahedron, angles 81 to 99°]", "O": "1 Cu at 1.82 Å and 3 Sc at 2.12 Å"}, "shortest_distances_of_other_pairs_Å": {"Cu–Cu": 3.22, "Sc–Sc": 3.22, "Cu–Sc": 3.39}, "lowest_mixture_of_other_formulas": [{"formula": "Sc2O3", "space_group": "Ia-3", "share_of_atoms": 0.625, "formation_energy_eV_per_atom": -3.857, "structure_is_from": "the Materials Project"}, {"formula": "CuO", "space_group": "C2/c", "share_of_atoms": 0.25, "formation_energy_eV_per_atom": -0.771, "structure_is_from": "the Materials Project"}, {"formula": "Cu", "share_of_atoms": 0.125}], "energy_above_that_mixture_meV_per_atom": 12}, "measured": ["Measured at 300 K: a = 3.219 Å and c = 11.404 Å (Li et al., Chemistry of Materials, 2002; COD 4000163). The relaxed volume is 0.7% smaller. In the measured cell, the relaxed fractional coordinates put every atom within 0.01 Å of its measured place.", "Measured on CuScO2 (phase not stated): optical gap 3.3 eV.", "Measured on ScCuO2 (3-layer polytype, R-3m): optical gap 3.88 eV (powder, UV-vis absorption spectra).", "Measured: volume 12.78 Å³/atom (11 K, diffraction).", "Measured: volume 12.74 Å³/atom (290 K, diffraction).", "Measured: volume 12.79 Å³/atom (250 K, diffraction)."], "structure": {"cell": {"a": 3.216, "c": 11.351}, "sites": [["Cu", "2c", "1/3", "2/3", 0.25], ["Sc", "2a", 0, 0, 0], ["O", "4f", "1/3", "2/3", 0.0895]], "relaxed_in": "r²SCAN", "before_relaxation": {"source": "a measured one from the Crystallography Open Database", "space_group": "P6_3/mmc", "cell": {"a": 3.219, "c": 11.404}, "sites": [["Cu", "2c", "1/3", "2/3", 0.25], ["Sc", "2a", 0, 0, 0], ["O", "4f", "1/3", "2/3", 0.0896]]}}, "notes_on_the_results": {"notes": ["Through its 6 O, Sc shares edges with 6 Sc. That count leaves out Cu.", "Another structure of this formula, a measured one (COD 1539824) in space group R-3m, is level with the crystal, and has nearly the same volume.", "The relaxed crystal is itself among the listed phases, one from the Materials Project, and the Materials Project or the COD lists a sample in its space group.", "No moments survive from a start with parallel spins.", "The band gap is direct, at M. The valence bands are as high at H, to within 0.01 eV."]}, "run_times": {"relaxation_and_ground_state": ["r²SCAN single point, 2 runs (8 atoms): 4 s (98 k-points, spin-polarised) and 5 s (576 k-points) on 4 vCPUs.", "r²SCAN relaxation (8 atoms, 98 k-points, 5 steps): 9 s on 4 vCPUs (Intel Xeon 6975P-C).", "r²SCAN single point with band energies, 2 runs (8 atoms, 98 k-points): 7 s (bands at 41 k-points) and 8 s (bands at 79 k-points) on 4 vCPUs (AMD EPYC).", "Together these used 2.2 vCPU-minutes."]}}